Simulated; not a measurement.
{"property": "adsorption energy", "adsorbate": "O3", "adsorbate_name": "ozone", "adsorbate_formula": "O3", "surface": "bare Pt(111)", "series": ["Adsorption of oxidants on bare Pt(111), changing the oxidant", "Adsorption of O3 on the close-packed faces of bare metals, changing the metal"], "definition": "The energy of the slab with one adsorbate, less those of the relaxed clean slab and the free adsorbate, so that a negative one means binding. It has no zero-point, thermal or spin–orbit term.", "method": "Plane-wave PAW DFT, with a dipole correction and Gaussian smearing of 0.2 eV, extrapolated to none. r²SCAN+rVV10 relaxed the slabs at a cutoff of 570 eV with a Γ-centred 3×3 mesh. rev-vdW-DF2 and vdW-DF2 each relaxed the lowest structure and its references again, with no search of its own (so a looser form may be lower in it) and with the slab scaled to its own lattice, at 510 eV (570 for vdW-DF2). The free adsorbate is in a box, at Γ with 0.01 eV of smearing. The DFT code's cutoffs are the middle of a smooth edge, and its single points have its search for lower electronic states. The slab's runs have no spin.", "slab": "The slab was cut from the bulk crystal, with 4 atomic layers. The lowest 2 are held at the bulk's places. Its cell has 64 Pt, and one adsorbate on one side, which is 0.94 per nm².", "search": "The learned potential PET-MAD with D3 and another learned potential proposed poses from 208 starts and 24 further moves. DFT took a few steps in 8 trials, and went on to relax 5. The search was for the whole molecule, and didn't look for its reactions, whose products may lie much lower. Starts were put in contact, so a barrier may lie between the gas and a structure here.", "known_errors": "Against 16 measured energies of NH₃ and small organic molecules on Cu, Ag, Au and Pt, r²SCAN+rVV10 failed our check. It missed them by 0.22 eV on average (31% of their mean), always binding too strongly, and changes between like cases by 0.22 eV (42%). The other methods' errors in the energies were 11% in rev-vdW-DF2, 34% in vdW-DF2 and 55% in RPBE (4 cases). Against the RPA on its own structures, on Cu, Ru, Mo and TiN, r²SCAN+rVV10 bound molecules more strongly by 0.42 eV on average (44%, in 38 cases), and atoms and radicals by 0.45 eV (12%, in 17). rev-vdW-DF2 did so by 21% and 13%. In 70 random cases, two searches that were at least as thorough as this one differed by over 0.05 eV in five (by up to 1.2 eV, or about 50%), and in a sixth only one of them found a minimum with the molecule whole. So a lower structure is missed in a few per cent or more. In 25 cases, 1.3 to 2 times the area moved the energy by 0.02 eV on average (1%), and 0.19 at most. On ten metallic faces two more held layers moved CO's and O's energies by 0.06 eV on average (2%), and by 0.13 at most.", "notes": ["The energies here count from the unsheared slab, with the crystal's own stacking."], "adsorption_energy_eV": {"r²SCAN+rVV10": -2.21, "rev-vdW-DF2": -1.84, "vdW-DF2": -1.82}, "agreement": "The 3 functionals agree on the sign. They span 0.39 eV, or 18% of r²SCAN+rVV10's value.", "lower_product_from_another_start": {"about": "So in r²SCAN+rVV10 the whole adsorbate is at best metastable. The barrier to this wasn't calculated and may be high, and other products may lie lower.", "binding": "It is split into O2 (bonded to the surface's Pt) and O (bonded to the surface's Pt). Within the adsorbate 1 O–O bond opened.", "energy_from_the_same_zero_eV": {"r²SCAN+rVV10": -3.89, "rev-vdW-DF2": -3.35, "vdW-DF2": -3.45}}, "log10_of_the_desorption_rate_per_s": {"about": "Only an estimate, which takes the binding energy for the barrier. Its prefactor of 1e16 per second is assumed, and could be off by two or three powers of ten. Each 0.1 eV of error in the energy is about another, and r²SCAN+rVV10 mostly binds too strongly, so the true rate is probably higher, and may lie outside the range. A reaction may come first.", "150 °C": {"r²SCAN+rVV10": -10, "range_over_the_functionals": [-10, -6]}, "300 °C": {"r²SCAN+rVV10": -3, "range_over_the_functionals": [-3, 0]}}, "in_r²SCAN+rVV10": {"geometry": {"about": "A bond here is a distance within 0.4 Å of the sum of two covalent radii, or 0.3 Å with H.", "binding": "2 of its O are each bonded to 1 Pt of the surface.", "bonds_to_the_surface": {"adsorbate O (which had bonds to 1 O) to surface Pt": {"ang": [2.0, 2.0], "bond_index_ICOBI": [0.49, 0.49]}}, "height_of_its_lowest_O_over_the_outermost_Pt_ang": 2.04, "its_most_changed_bonds_free_and_adsorbed_ang": {"O–O": [[1.257, 1.391], [1.257, 1.39]]}, "largest_move_in_the_slab_but_for_H_ang": {"Pt": 0.09}, "shortest_distance_to_its_periodic_images_ang": 8.82}, "parts_of_the_energy_eV": {"straining_the_slab": 0.11, "straining_the_adsorbate": 0.79, "joining_the_two_in_those_shapes": -3.11}, "rVV10's_term_within_the_whole_eV": -0.27, "bader_charges_e": {"net_on_the_adsorbate's_atoms": -0.69, "at_its_closest_bonds_before_and_after": {"adsorbate O (which had bonds to 1 O)": [-0.12, -0.35], "surface Pt": [-0.05, 0.24]}}, "dipole_of_the_free_adsorbate_debye": 0.65, "work_function_clean_and_covered_eV": [5.82, 6.13], "d_band_centre_of_the_clean_site_from_the_fermi_level_eV": {"Pt": -2.36}, "vibrations": {"about": "Harmonic and unscaled. The slab is fixed. Modes against the surface are rough, and those under 100 cm⁻¹ aren't listed.", "free_per_cm": [1244, 1152, 749], "adsorbed_per_cm": [850, 582, 566, 470, 446, 297, 170, 112], "change_of_zero_point_energy_on_adsorption_eV": 0.03}, "structure": {"about": "In Å, from the slab's nearest atom, with z along the outward normal.", "cell_ang": [[11.102, 0.0, 0.0], [-5.551, 9.615, 0.0], [0.0, 0.0, 24.0]], "adsorbate": ["O 2.59 -0.06 1.98", "O 1.45 0.66 2.31", "O 0.31 -0.06 1.98"], "nearest_atoms_of_the_slab": ["Pt 0.00 0.00 0.00", "Pt 2.91 0.00 0.00", "Pt 1.45 2.41 -0.10", "Pt 1.45 -2.45 -0.09", "Pt -1.34 -2.43 -0.08", "Pt 4.25 -2.43 -0.08", "Pt -1.34 2.42 -0.07", "Pt 4.25 2.42 -0.07", "Pt -2.75 0.00 -0.06", "Pt 5.65 0.00 -0.06"]}}, "as_the_other_functionals_relaxed_it": {"rev-vdW-DF2": {"lattice_longer_by_percent": 0.7, "bond_from_its_O_to_Pt_ang": 2.02}, "vdW-DF2": {"lattice_longer_by_percent": 4.9, "bond_from_its_O_to_Pt_ang": 2.06}}, "orbital_levels_from_the_vacuum_eV": {"about": "An empty level within 1.2 eV of the vacuum is left out.", "r²SCAN+rVV10": {"free_adsorbate": {"highest_filled": -8.2, "lowest_empty": -6.0}}}, "runs_below": "They are those on the slab with its adsorbate, and any that ran out of memory. The references' had like inputs, and are left out with their warnings. The first steps were stopped after six on purpose, which the DFT code can call a failure.", "run_times": ["relaxations with a learned potential, and not DFT (67 atoms): 19 s on one shared H100.", "search for poses with the learned potential PET-MAD-S 1.6.0 and D3 (67 atoms): 343 s on 16 vCPUs (Intel Xeon).", "r²SCAN+rVV10 first steps from several poses in the DFT code, 3 runs (67 atoms): 383 to 1,798 s each on 8 vCPUs (AMD EPYC).", "r²SCAN+rVV10 relaxation, 2 runs (67 atoms): 195 to 495 s each on 8 vCPUs (AMD EPYC).", "r²SCAN+rVV10 forces at displaced structures, for vibrations, in the DFT code (67 atoms): 3,650 s on 8 vCPUs (AMD EPYC).", "r²SCAN+rVV10 single point, 3 runs (67 atoms): 441 to 927 s each on 8 vCPUs (AMD EPYC).", "rev-vdW-DF2 relaxation, 2 runs (67 atoms): 159 to 179 s each on 8 vCPUs (AMD EPYC).", "rev-vdW-DF2 single point, 2 runs (67 atoms): 114 to 144 s each on 8 vCPUs (AMD EPYC).", "vdW-DF2 relaxation, 2 runs (67 atoms): 395 to 402 s each on 8 vCPUs (AMD EPYC).", "vdW-DF2 single point, 2 runs (67 atoms): 161 to 175 s each on 8 vCPUs (AMD EPYC)."]}